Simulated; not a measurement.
{"formula": "NaNb3O8", "space_group": "Ibam", "property": "Seebeck coefficient against doping and temperature", "of": {"carriers": "holes"}, "method": {"name": "Boltzmann equation at a constant relaxation time, on r²SCAN's bands with spin–orbit coupling", "program": "The DFT code and BoltzTraP2 26.3.1", "known_error": "In our only tests with gaps over 1 eV in r²SCAN, on three oxides and TiCoSb, whose gaps reach 2.2 eV, it fell short of all 14 measured coefficients, typically by a third."}, "notes": ["BoltzTraP2 interpolated the bands from 311 k-points that symmetry leaves distinct, and misses further points near the edges by about 1 meV.", "Each mass is that of one parabolic band with as many holes and the same conductivity or Seebeck coefficient.", "While one sign of carrier conducts, the coefficient depends on how the relaxation time changes with energy, and not on its length. The second set of values has scattering in proportion to the density of states, which in doped crystals missed measurements by more, nearly always falling short, and sometimes had the wrong sign.", "Doping only moves the Fermi level in the static crystal's bands, which is crude at 10²¹ per cm³. Phonon drag and polarons are left out, and whether the crystal can be so doped or so heated isn't calculated.", "The remaining notes are on the crystal's structure and ground state.", "A real form can lie above another if it is made at high pressure or temperature. DFT can also misrank two forms, as r²SCAN puts rutile above anatase, and hcp Co above bcc.", "The gap in r²SCAN is typically 20 to 30% too narrow, by our tests."], "caution": "Some of these results are doubtful; see the notes after them.", "structure": {"cell": {"a": 7.35, "b": 10.272, "c": 7.089}, "sites": [["Na", "4a", 0, 0, 0.25], ["Nb", "4b", 0.5, 0, 0.25], ["Nb", "8j", 0.2467, 0.2371, 0], ["O", "8j", 0.0183, 0.1653, 0], ["O", "8j", 0.1038, 0.5789, 0], ["O", "16k", 0.1992, 0.3619, 0.1995]], "relaxed_in": "r²SCAN", "starting_structure": "a measured one from the Crystallography Open Database"}, "values": {"net_doping_per_cm3": [1e+18, 1e+19, 1e+20, 1e+21], "seebeck_coefficient_microvolt_per_K": {"300 K": [701, 503, 304, 106], "600 K": [754, 556, 357, 159], "900 K": [786, 588, 390, 191]}, "seebeck_coefficient_with_scattering_by_density_of_states_microvolt_per_K": {"300 K": [695, 496, 300, 106], "600 K": [745, 546, 348, 146], "900 K": [767, 568, 370, 167]}, "seebeck_coefficient_by_axis_microvolt_per_K": {"a": {"300 K": [701, 503, 305, 110], "600 K": [778, 579, 382, 192], "900 K": [831, 633, 435, 242]}, "b": {"300 K": [707, 509, 310, 110], "600 K": [772, 573, 375, 181], "900 K": [814, 615, 417, 221]}, "c": {"300 K": [700, 502, 303, 105], "600 K": [750, 551, 352, 152], "900 K": [778, 580, 381, 181]}}, "conductivity_over_relaxation_time_1e18_per_ohm_m_s": {"300 K": [0.016, 0.16, 1.6, 15], "600 K": [0.015, 0.15, 1.5, 14], "900 K": [0.013, 0.13, 1.3, 12]}, "conductivity_over_relaxation_time_by_axis_1e18_per_ohm_m_s": {"a": {"300 K": [0.002, 0.02, 0.2, 1.9], "600 K": [0.002, 0.02, 0.2, 2.0], "900 K": [0.002, 0.02, 0.2, 2.0]}, "b": {"300 K": [0.0064, 0.064, 0.64, 6.3], "600 K": [0.0064, 0.064, 0.63, 6.3], "900 K": [0.0062, 0.062, 0.62, 6.1]}, "c": {"300 K": [0.041, 0.41, 4.1, 38], "600 K": [0.036, 0.36, 3.6, 34], "900 K": [0.031, 0.31, 3.1, 28]}}, "fermi_level_below_the_valence_band_top_eV": {"300 K": [-0.15, -0.09, -0.03, 0.05], "600 K": [-0.35, -0.23, -0.11, 0.03], "900 K": [-0.57, -0.39, -0.21, -0.01]}, "conductivity_mass_in_electron_masses": {"300 K": [1.7, 1.7, 1.7, 1.8], "600 K": [1.9, 1.9, 1.9, 2.0], "900 K": [2.2, 2.2, 2.2, 2.3]}, "seebeck_mass_in_electron_masses": {"300 K": [5.0, 5.0, 4.9, 3.9], "600 K": [3.8, 3.8, 3.7, 3.3], "900 K": [3.2, 3.2, 3.2, 3.0]}, "highest_power_factor_over_relaxation_time_1e10_W_per_m_K2_s": {"300 K": 22, "600 K": 36, "900 K": 45}, "doping_at_that_power_factor_per_cm3": {"300 K": 4e+20, "600 K": 8e+20, "900 K": 1e+21}, "seebeck_coefficient_at_that_power_factor_microvolt_per_K": {"300 K": 178, "600 K": 178, "900 K": 191}, "gap_of_these_bands_eV": 2.77}, "ground_state": {"method": "r²SCAN", "program": "dft", "energy_above_hull_meV_per_atom": 13, "magnetic_order": "none"}, "notes_on_the_results": {"notes": ["The bands have a gap of 2.77 eV, against a gap of 2.77 eV without spin–orbit coupling.", "Within 0.3 eV of their top, the valence bands have maxima at a point near k = (0, 0.42, 0) (2 valleys), at a point near k = (0.01, 0.82, 0) (2 valleys, 0.10 eV lower) and at Γ (one valley, 0.21 eV lower). Here k is in the reciprocal axes of the conventional cell. Valleys with a barrier of under 15 meV between them count as one.", "The values without an axis are for grains of all orientations side by side. It can conduct under 5% as well along a as it does at best, so the coefficient there is of little use.", "The highest power factor is sought among the dopings of 10¹⁷ to 10²¹ per cm³ that give the coefficient the carriers' own sign, and leave the Fermi level within 0.5 eV of the gap. At 900 K it is still rising at one of those limits.", "The remaining notes are on the crystal's structure and ground state.", "The crystal lies 13 meV per atom above another structure of this formula, one built by analogy with a form of LiNb₃O₈, in space group P2_1/c."]}, "run_times": {"this_property": ["r²SCAN+SOC single point with band energies, 3 runs (24 atoms, 45 k-points): from 24 s (bands at 30 k-points) to 78 s (bands at 178 k-points) on 16 vCPUs (AMD EPYC), summing to 2.6 min.", "BoltzTraP2, band interpolation and Boltzmann transport (24 atoms, 20 bands, 311 irreducible k-points): 7 s on 4 vCPUs (Intel Xeon).", "BoltzTraP2, band interpolation and search for valleys (24 atoms, 20 bands, 311 irreducible k-points): 4 s on 4 vCPUs (Intel Xeon).", "Together these used 43 vCPU-minutes."]}}